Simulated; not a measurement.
{"formula": "Cs3CdPu2S6", "space_group": "C2/m", "property": "band gap", "method": {"name": "HSE06, without phonons or spin–orbit coupling", "program": "dft", "known_error": "We have no test on such magnets, and in our tests on four magnetic dioxides of actinides HSE06 missed the measured gap by 0.3 eV on average."}, "notes": ["HSE06 with spin–orbit coupling isn't set up here for magnets.", "Spin–orbit coupling, which is left out, splits a partly filled f shell, and may change this gap markedly.", "Coordinates of k are in the reciprocal axes of the conventional cell.", "The remaining notes are on the crystal's structure and ground state.", "A partly filled 5f shell has several states in r²SCAN, and a calculation can end in one that is up to 0.1 eV per atom above the lowest, with another gap and another ranking of the magnetic orders.", "r²SCAN+rVV10 can give a metal moments that are too large, or that the real one lacks, and can choose the wrong order."], "caution": "Some of these results are doubtful; see the notes after them.", "structure": {"cell": {"a": 7.086, "b": 12.23, "c": 8.32, "beta": 106.11}, "sites": [["Cs", "2a", 0, 0, 0], ["Cs", "4g", 0, 0.3383, 0], ["Cd", "2d", 0, 0.5, 0.5], ["Pu", "4h", 0, 0.1671, 0.5], ["S", "4i", 0.2233, 0, 0.6795], ["S", "8j", 0.2312, 0.3303, 0.6846]], "relaxed_in": "r²SCAN+rVV10", "starting_structure": "a calculated one from the Alexandria database"}, "values": {"band_gap_eV": 0.22, "gap_type": "direct", "valence_top_at": "zone-boundary point k = (0, 1, 0.5)", "conduction_bottom_at": "zone-boundary point k = (0, 1, 0.5)", "least_direct_gap_eV": 0.22, "band_gap_with_spin_orbit_eV": null}, "ground_state": {"method": "r²SCAN+rVV10", "program": "dft", "energy_above_hull_meV_per_atom": 20, "band_gap_eV": 0.0, "band_gap_with_spin_orbit_eV": 0.0, "magnetic_order": "ferromagnetic", "kind_of_order_is_decided_in_this_method": false}, "notes_on_the_results": {"notes": ["Both edges belong to the majority spin.", "HSE06's state is the lower of two that were found with the d or f orbitals filled differently, by 1 meV per atom.", "The remaining notes are on the crystal's structure and ground state.", "The ground state's moments on plutonium are the spins alone, without the orbital moments that spin–orbit coupling brings. The real moments on plutonium, and their order, may be quite different, or they may vanish.", "The magnetic order is undecided, since an order that lay near or below parallel spins in rougher runs has no final run on this structure.", "A distortion to a lower symmetry shifts atoms by up to 0.03 Å, which is averaged out in the structure that is given.", "The ground state's Fermi level lies about 0.1 eV above a gap of about 0.6 eV, with 1 electron between them for every 12 atoms. r²SCAN puts the filled 5f levels of plutonium too high and the empty ones too low, which can close a gap, and then makes its magnetic order unreliable."]}, "run_times": {"this_property": ["HSE06 single point with band energies (12 atoms, 48 k-points, bands at 9 k-points, spin-polarised): 19 min on 16 vCPUs (AMD EPYC).", "HSE06 single point with band energies, 2 runs (12 atoms, 48 k-points, spin-polarised): 25 min (bands at 9 k-points) and 27 min (bands at 8 k-points) on 32 vCPUs (AMD EPYC).", "PBEsol+U single point, 2 runs (12 atoms, 8 k-points, spin-polarised): 7 to 11 s each on 4 vCPUs (AMD EPYC).", "PBEsol+U search for the lowest filling of the orbitals (12 atoms, 8 k-points, spin-polarised, light settings): 55 s on 4 vCPUs (AMD EPYC).", "Together these used 33 vCPU-hours."]}}